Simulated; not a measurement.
{"what": "the In 3d and O 1s XPS lines at a defect", "defect": "a vacancy of O", "place": "2.6 Å into the amorphous In₂O₃ from interface 2, amorphous In₂O₃ over amorphous HfO₂", "stack": "amorphous HfO₂ on amorphous In₂O₃", "model": "The clean cell has 250 atoms and is 11.0 × 11.0 Å in the plane. It repeats 14 Å of amorphous In₂O₃ and 12 Å of amorphous HfO₂, with no vacuum. The periodic stack has 14 Å of amorphous In₂O₃ and 12 Å of amorphous HfO₂, with two abrupt interfaces and no hydrogen. Both glasses were melted and quenched together, with walls to keep their cations from mixing, on the learned potential NEP89, and then annealed on the learned potential PET-MAD, while a restraint kept the layers from polarising along the normal. This one was chosen from 8 that r²SCAN relaxed, by their energies, gaps, built-in fields and odd coordinations. r²SCAN aged it by keeping whichever of 420 local disturbances lowered it without ordering the glass further, and relaxed its atoms and its period at a fixed area. It is one model of many possible local structures.", "method": "XPS binding energies by ΔSCF in VASP 6.6.1, with plane waves to 420 eV and PAW potentials, in the screened hybrid HSE06, the meta-GGA r²SCAN and the GGA PBEsol, each self-consistent. A binding energy is the total energy with one core electron taken from one atom, less the ground state's, with the atoms held. The valence electrons relax about the hole. The hole is spherical and has no spin, and the other core electrons are frozen, so there are no multiplets, spin–orbit splittings, satellites or widths. The structures were relaxed beforehand in our DFT code's HSE06. The runs have the one k-point (¼, ¼, ¼). The electron leaves the cell, and the hole's periodic images are removed by this study's own solution of Komsa and Pasquarello's model, with the layers' calculated optical permittivities. That leaves a lone hole at its nearest interface, with the thick layer on each side going on for ever, and with any layer of under 8.5 Å between them as it is. No layer has free carriers. The defect has the lowest form that a search found near its site, from starts that were built by rule or proposed by learned potentials. It's named as it was built, and its bonds show what it became. Only a few of the added and near atoms have a hole. Most near ones were picked for a bond to an added atom or for the largest change of their potential in our DFT code, so they aren't typical. Each charge has the spin that a search for lower electronic states found in our DFT code, and keeps it with the hole. Of the charges that stayed at the defect, those given are up to three that HSE06 has lowest as the Fermi level crosses the upper half of the gap of amorphous In₂O₃, with the one at its top, and the neutral one of a bare O vacancy. None under −4 was tried, and those over +4 only for some impurities and added protons. The defect's own images are removed by that model too, with static permittivities, and its cell is lined up with the clean stack at the far atoms. The PAW files are Hf_sv_GW, In_d and O. VASP's warning from BRMIX comes once, as a charged cell's run starts from neutral atoms' densities, and is harmless there. Where mixing didn't settle, a run went on by direct minimisation, and any error from FEXCP is that first try's.", "known_errors": "Against measurements, this study's HSE06 values (r²SCAN's at metals) were off on average by 0.32 eV (28.4%) in 55 shifts of atoms at interfaces or defects (with the right sign in 50 of the 51 of 0.3 eV or more), 0.33 eV (12.1%) in 16 shifts between layers (with the right sign in 16 of the 16 of 0.3 eV or more) and 0.42 eV (42% of a typical shift of 1 eV) in 38 lines counted from another element's or from a metal's Fermi level. Our marks are 25% with nine right signs in ten for each of the first two groups, and 0.5 eV for the third. By those, the first misses. Without GeO₂'s values, whose miss led us to change Ge's PAW file, the first group was 0.29 eV (26.6%) off, and the first misses. 49 more measured values have no calculated one. A measured peak's assignment to a bonding is itself often inferred, and some were measured on another shell, as Ga's and Ge's 3d. Of the shifts in the first two groups, In's 2 were 0.20 eV (41%) off, too small; O's 12 were 0.50 eV (32.1%) off. As a test of the frozen core, HSE06's shifts between gas molecules were set against all-electron ΔSCF in PySCF: In 3d was, in one shift, within 0.01 eV (1%); O 1s was, on average over 15 shifts, 0.02 eV (1%) off. In r²SCAN, a cell of twice the area moved six shifts in three clean stacks by up to 0.04 eV (4% of a shift of 1 eV), and a 4 × 4 mesh of k-points by up to 0.01. A shift between two layers includes this model's interface dipole. Its error can only be judged from the band offsets, which have the functional's own error too. Over this study's defects the size checks average 0.02, 0.03 and 0.07 eV at charges 0, ±1 and ±2 (about 9, 3 and 6% of the initial-state changes), though far-reaching forms have none. At ±3 and ±4, where few have one, the correction for the defect's images averages 0.4 eV (25%). No higher charge has one, so those are the least sure. ", "notes": ["With the defect in charge +2, 10 bonds beyond the defect's own atoms have formed or broken, so the changes include a rearrangement of the stack."], "conventions": "A shift is positive where the binding energy is higher, and counts from a layer's mean line in the clean stack: In 3d and O 1s from that of the amorphous In₂O₃. A mean line is that of the layer's regular inner atoms, with their mean initial state and the mean screening of up to three of them. A shift's initial-state part is that of the core's Kohn–Sham level in the ground state, and its final-state part is the rest, which comes from how the hole is screened. Each binding energy is calculated as a difference from the same line in a gas, and put on an absolute scale by the measured O 1s at 539.9 eV in H₂O (as given in Huang, J. Chem. Theory Comput., 20, 7990, 2024). A shift uses no measured value. The valence edge of amorphous In₂O₃ is its bulk's, at the layer's middle in the clean stack, in each functional's own bands, and a crystal's includes spin–orbit coupling. Its distance from this cell's last filled level is our DFT code's, with r²SCAN's for PBEsol. A measurement from the Fermi level is higher by that level's height over the edge. An IAO charge is an atom's charge in our DFT code's intrinsic atomic orbitals, in HSE06, without the hole. Atoms keep their numbers in the clean stack. A depth counts from the plane that divides two layers, which an interface's own atoms can lie on either side of. Interface 1 is amorphous In₂O₃ under amorphous HfO₂. Interface 2 is amorphous In₂O₃ over amorphous HfO₂. Added atoms follow the last. A change is an atom's binding energy with the defect, less its own in the clean stack. Places in Å count from the defect's centre, with z across the layers.", "mean_lines_of_the_clean_stack": [{"line": "In 3d", "layer": "amorphous In₂O₃", "inner_atoms": 30, "of_which_a_hole_counts_in_the_mean": 3, "shift_eV": "the zero", "In 3d binding energy from the valence edge of amorphous In₂O₃, less that of gaseous InCl₃ from the vacuum, eV": {"HSE06": -11.24, "r²SCAN": -10.57, "PBEsol": -10.33}, "standard_deviation_of_their_initial_state_shifts_in_PBEsol_eV": 0.19, "slope_of_the_layer's_initial_state_shifts_along_z_in_PBEsol_eV_per_nm": -0.18, "part of the line that is screening by the other layers, in the continuum model, eV": 0.0}, {"line": "O 1s", "layer": "amorphous In₂O₃", "inner_atoms": 43, "of_which_a_hole_counts_in_the_mean": 3, "shift_eV": "the zero", "O 1s binding energy from the valence edge of amorphous In₂O₃, eV": {"HSE06": 527.44, "r²SCAN": 528.15, "PBEsol": 528.51}, "standard_deviation_of_their_initial_state_shifts_in_PBEsol_eV": 0.33, "slope_of_the_layer's_initial_state_shifts_along_z_in_PBEsol_eV_per_nm": -0.18, "part of the line that is screening by the other layers, in the continuum model, eV": 0.0}, {"line": "O 1s", "layer": "amorphous HfO₂", "inner_atoms": 40, "of_which_a_hole_counts_in_the_mean": 3, "shift_eV": {"HSE06": 0.18, "r²SCAN": 0.19, "PBEsol": 0.23}, "O 1s binding energy from the valence edge of amorphous In₂O₃, eV": {"HSE06": 527.63, "r²SCAN": 528.35, "PBEsol": 528.74}, "standard_deviation_of_their_initial_state_shifts_in_PBEsol_eV": 0.23, "slope_of_the_layer's_initial_state_shifts_along_z_in_PBEsol_eV_per_nm": 0.0, "part of the line that is screening by the other layers, in the continuum model, eV": 0.0}], "the_same_atoms_in_the_clean_stack": [{"atom": "In25", "place": "1.4 Å into the amorphous In₂O₃ from interface 2", "bonds_angstrom": {"O53": 2.115, "O63": 2.169, "O77": 2.171, "O80": 2.171, "O192": 2.191, "O182": 2.191}, "iao_charge": 1.18, "In 3d shift, eV": {"HSE06": -0.17, "r²SCAN": -0.15, "PBEsol": -0.12}, "parts_of_PBEsol's_shift_eV": {"initial_state": -0.14, "final_state": 0.02}}, {"atom": "O211", "place": "2.1 Å into the amorphous In₂O₃ from interface 2", "bonds_angstrom": {"Hf138": 1.986, "In35": 2.102, "In9": 2.139}, "bond_angles_degrees": [106, 124, 126], "iao_charge": -0.77, "O 1s shift, eV": {"HSE06": 0.19, "r²SCAN": 0.19, "PBEsol": 0.19}, "parts_of_PBEsol's_shift_eV": {"initial_state": -0.06, "final_state": 0.25}}, {"atom": "O240", "place": "5.0 Å into the amorphous In₂O₃ from interface 2", "bonds_angstrom": {"In49": 2.04, "In16": 2.062, "In37": 2.198}, "bond_angles_degrees": [98, 120, 141], "iao_charge": -0.83, "O 1s shift, eV": {"HSE06": -0.01, "r²SCAN": -0.01, "PBEsol": -0.05}, "parts_of_PBEsol's_shift_eV": {"initial_state": -0.09, "final_state": 0.04}}, {"atom": "O54", "place": "4.1 Å into the amorphous In₂O₃ from interface 2", "bonds_angstrom": {"In2": 2.11, "In22": 2.121, "In37": 2.232, "In14": 2.252}, "iao_charge": -0.82, "O 1s shift, eV": {"HSE06": -0.48, "r²SCAN": -0.48, "PBEsol": -0.43}, "parts_of_PBEsol's_shift_eV": {"initial_state": -0.46, "final_state": 0.03}}], "with_the_defect": [{"charge": "+2", "net_spin_moment_mu_B": 0, "Fermi levels at which our DFT code's HSE06 has it lowest of the charges that stayed at the defect, in eV over the valence edge of amorphous In₂O₃ where that layer comes nearest, in a gap of 2.04 eV": [0.0, 2.04], "place": "2.6 Å into the amorphous In₂O₃ from interface 2", "new_bonds_angstrom": {"In2–O216": 2.34, "In9–O114": 2.37, "In14–O211": 2.39, "In22–O240": 2.3, "In33–O92": 2.48, "In35–O101": 2.41, "Hf138–O215": 2.44}, "broken_bonds_angstrom": {"In2–O79": 2.86, "In10–O77": 2.68, "In22–O114": 3.24, "In24–O61": 2.82, "In43–O62": 2.74}, "atoms_with_a_hole": [{"atom": "In25", "which": "2.3 Å from the defect's centre", "place": "1.3 Å into the amorphous In₂O₃ from interface 2", "bonds_angstrom": {"O63": 2.083, "O77": 2.089, "O80": 2.109, "O182": 2.121, "O192": 2.188}, "iao_charge": 1.19, "In 3d shift, eV": {"HSE06": 0.42, "r²SCAN": 0.4, "PBEsol": 0.38}, "parts_of_PBEsol's_shift_eV": {"initial_state": 0.38, "final_state": 0.0}, "change_eV": {"HSE06": 0.6, "r²SCAN": 0.55, "PBEsol": 0.5}, "parts_of_PBEsol's_change_eV": {"initial_state": 0.51, "final_state": -0.01}}, {"atom": "O211", "which": "2.3 Å from the defect's centre", "place": "2.1 Å into the amorphous In₂O₃ from interface 2", "bonds_angstrom": {"Hf138": 2.086, "In9": 2.219, "In35": 2.383, "In14": 2.387}, "iao_charge": -0.8, "O 1s shift, eV": {"HSE06": 0.53, "r²SCAN": 0.51, "PBEsol": 0.44}, "parts_of_PBEsol's_shift_eV": {"initial_state": 0.45, "final_state": -0.01}, "change_eV": {"HSE06": 0.34, "r²SCAN": 0.32, "PBEsol": 0.25}, "parts_of_PBEsol's_change_eV": {"initial_state": 0.51, "final_state": -0.26}}, {"atom": "O240", "which": "3.8 Å from the defect's centre", "place": "4.8 Å into the amorphous In₂O₃ from interface 2", "bonds_angstrom": {"In16": 2.086, "In49": 2.103, "In22": 2.297, "In37": 2.298}, "iao_charge": -0.81, "O 1s shift, eV": {"HSE06": 0.99, "r²SCAN": 0.94, "PBEsol": 0.83}, "parts_of_PBEsol's_shift_eV": {"initial_state": 0.88, "final_state": -0.05}, "change_eV": {"HSE06": 1.0, "r²SCAN": 0.95, "PBEsol": 0.88}, "parts_of_PBEsol's_change_eV": {"initial_state": 0.97, "final_state": -0.09}}, {"atom": "O54", "which": "2.0 Å from the defect's centre", "place": "3.8 Å into the amorphous In₂O₃ from interface 2", "bonds_angstrom": {"In14": 2.084, "In37": 2.105, "In2": 2.212, "In22": 2.215}, "iao_charge": -0.82, "O 1s shift, eV": {"HSE06": 0.46, "r²SCAN": 0.42, "PBEsol": 0.37}, "parts_of_PBEsol's_shift_eV": {"initial_state": 0.3, "final_state": 0.07}, "change_eV": {"HSE06": 0.94, "r²SCAN": 0.9, "PBEsol": 0.8}, "parts_of_PBEsol's_change_eV": {"initial_state": 0.76, "final_state": 0.04}}], "near_atoms_angstrom": {"O54": [1.6, 0.11, 1.18], "In14": [1.71, 1.06, -0.67], "O77": [1.27, -0.75, -1.71], "O211": [-0.4, 2.17, -0.49], "In25": [-0.43, -1.89, -1.29], "In37": [0.16, -1.12, 2.1], "O63": [-2.13, -0.71, -1.0], "O71": [-1.62, 0.05, 1.9], "In9": [-2.25, 1.09, 0.08], "O80": [-0.3, -2.68, 0.66], "O216": [2.07, 2.76, 0.54], "O192": [-0.68, -1.09, -3.31], "O215": [1.64, 1.81, -2.68], "O223": [0.65, 0.43, 3.61], "In2": [1.99, 1.72, 2.64], "O82": [3.72, -0.16, -0.63], "O240": [2.12, -2.31, 2.15]}, "PBEsol's initial-state changes of the near atoms' lines, with no hole, eV": {"O54 1s": 0.76, "In14 3d": 0.47, "O77 1s": 0.55, "O211 1s": 0.51, "In25 3d": 0.51, "In37 3d": 0.32, "O63 1s": 0.5, "O71 1s": 0.44, "In9 3d": 0.21, "O80 1s": 0.42, "O216 1s": 0.4, "O192 1s": 0.23, "O215 1s": 0.58, "O223 1s": 0.26, "In2 3d": 0.28, "O82 1s": 0.51, "O240 1s": 0.97}}], "agreement_of_the_functionals_on_the_changes": {"margin": 0.1, "all methods": {"on_each_atom's_sign": {"agree": 4, "disagree": 0}, "on_each_pair's_order": {"agree": 5, "disagree": 0, "too_close_to_tell": 1}}, "r²SCAN against HSE06": {"on_each_atom's_sign": {"agree": 4, "disagree": 0}, "on_each_pair's_order": {"agree": 5, "disagree": 0, "too_close_to_tell": 1}, "mean_difference": -0.04, "mean_absolute_difference_as_percent_of_the_mean_size": 5.6, "mean_absolute_difference_in_changes_between_atoms_as_percent_of_their_mean_size": 4.3}, "PBEsol against HSE06": {"on_each_atom's_sign": {"agree": 4, "disagree": 0}, "on_each_pair's_order": {"agree": 5, "disagree": 0, "too_close_to_tell": 1}, "mean_difference": -0.112, "mean_absolute_difference_as_percent_of_the_mean_size": 15.6, "mean_absolute_difference_in_changes_between_atoms_as_percent_of_their_mean_size": 7.3}}, "median minutes for one hole on 32 CPUs, with each functional starting from the last one's orbitals": {"PBEsol": 7.4, "r²SCAN": 7.1, "HSE06": 53.2}, "run_times": ["single points of the ground state in VASP, in PBEsol, then r²SCAN, then HSE06, 2 runs (249 to 250 atoms): 4,957 to 6,450 s each on 32 vCPUs (Intel Xeon).", "single points with a core hole in VASP, in PBEsol, then r²SCAN, then HSE06, 17 runs (249 to 250 atoms): 3,056 to 7,631 s each on 32 vCPUs (AMD EPYC, Intel Xeon)."]}